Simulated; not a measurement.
{"formula": "YbIrGe", "space_group": "Pnma", "property": "a calculation that gave no result", "of": {"calculation": "small strains"}, "method": {"name": "small strains, for the crystal as relaxed in r²SCAN", "program": "The DFT code for the ground state"}, "notes": ["The remaining notes are on the crystal's structure and ground state.", "r²SCAN binds trivalent Yb too weakly, by about 0.6 eV for each Yb atom beyond its usual error, and divalent YbCl₂ by 0.4, in our tests against measurement. It also puts Yb's filled 4f levels too high, which narrows the gap of a compound of divalent Yb or closes it."], "caution": "The crystal's structure or ground state is in some doubt; see the notes after the results.", "structure": {"cell": {"a": 6.958, "b": 4.288, "c": 7.381}, "sites": [["Yb", "4c", 0.0028, 0.25, 0.1857], ["Ir", "4c", 0.158, 0.25, 0.5643], ["Ge", "4c", 0.2973, 0.25, 0.8881]], "relaxed_in": "r²SCAN", "starting_structure": "a measured one from the Crystallography Open Database"}, "ground_state": {"method": "r²SCAN", "program": "dft", "energy_above_hull_meV_per_atom": 0, "magnetic_order": "antiferromagnetic", "kind_of_order_is_decided_in_this_method": false}, "notes_on_the_results": {"notes": ["A strained cell's electrons did not reach self-consistency.", "The remaining notes are on the crystal's structure and ground state.", "The magnetic order is undecided, since the lowest states are too close to rank with confidence. DFT often gives a metal weak moments that the real one lacks, so this one's may not be real.", "Spin–orbit coupling takes the ground state's density of states at the Fermi level from 1.57 to 2.09 per eV per atom. So large a change may come from a sharp peak, and is then unreliable.", "Spin–orbit coupling takes the ground state's largest spin moment from 0.38 to 0.26 μB."]}, "run_times": {"this_calculation": ["r²SCAN relaxation in a fixed cell for the elastic constants, with its SCF unconverged, 5 runs (12 atoms, 1,134 k-points, spin-polarised): from 6.2 min to 76 min (1 step) on 16 vCPUs, summing to 2.4 h.", "r²SCAN relaxation in a fixed cell for the elastic constants (12 atoms, 1,134 k-points, spin-polarised, 6 steps): 63 min on 16 vCPUs (Intel Xeon).", "Together these used 56 vCPU-hours."]}}